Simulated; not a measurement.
{"formula": "CaSe", "space_group": "Fm-3m", "property": "electronic permittivity and Born charges", "method": {"name": "HSE06 perturbation theory, with the ions held, on the structure from r²SCAN+rVV10", "program": "dft", "known_error": "In our tests of HSE06 on 19 crystals without moments, the electronic permittivity was typically 2% from the measured one, and at worst 35% too low."}, "notes": ["The indices and the reflectance, at normal incidence, hold well below the gap and above the vibrations, and the polarisability is by Clausius and Mossotti's relation.", "The structure's stability wasn't tested in HSE06.", "The remaining notes are on the crystal's structure and ground state.", "The gap in r²SCAN+rVV10 is typically 20 to 30% too narrow, by our tests."], "values": {"electronic_permittivity": 4.99, "refractive_index": 2.23, "principal_refractive_indices": [2.234, 2.234, 2.234], "birefringence": 0.0, "reflectance_below_the_gap": 0.146, "electronic_polarisability_Å3_per_formula_unit": 7.03, "electronic_permittivity_tensor": [[4.99, 0, 0], [0, 4.99, 0], [0, 0, 4.99]], "born_charges_e": [{"site": "Ca", "mean": 2.31}, {"site": "Se", "mean": -2.31}]}, "measured": ["Measured: electronic permittivity 5.04 (rock-salt).", "Measured: electronic permittivity 5.1 (rock-salt).", "Measured: refractive index 2.292 (at 555 nm).", "Measured: refractive index 2.245 (at 656 nm).", "Measured: refractive index 2.274 (B1, at 589 nm)."], "structure": {"cell": {"a": 5.909}, "sites": [["Ca", "4a", 0, 0, 0], ["Se", "4b", 0.5, 0.5, 0.5]], "relaxed_in": "r²SCAN+rVV10", "starting_structure": "a measured one from the Crystallography Open Database"}, "ground_state": {"method": "r²SCAN+rVV10", "program": "dft", "energy_above_hull_meV_per_atom": 0, "magnetic_order": "none"}, "run_times": {"this_property": ["HSE06 single point (2 atoms, 4×4×4 k-mesh): 4 s on 16 vCPUs (AMD EPYC).", "HSE06 DFPT permittivity and Born charges with their ground state (2 atoms, 4×4×4 k-mesh, 4×4×4 k-mesh for the field's response in a reduced basis, 3×3×3 k-mesh for the exact exchange in that response): 31 s on 16 vCPUs (Intel Xeon).", "Together these used 9.3 vCPU-minutes."]}}